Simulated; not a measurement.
{"formula": "VO(OH)2", "space_group": "C2/c", "property": "infrared spectrum", "method": {"name": "r²SCAN+U+rVV10 (U = 1 eV on V), from the harmonic vibrations at Γ and the Born charges, with those charges from Berry phases, and with the electronic permittivity in HSE06", "program": "dft", "known_error": "In our tests of r²SCAN on 200 measured infrared and Raman lines of 41 crystals, half of the frequencies were within 1.6% and nine in ten within 7%, soft ones worst, but no intensity was compared with a measurement; none of those tests was on a magnet."}, "notes": ["In our tests HSE06's electronic permittivity was 5% below the measured one in MnO, and 7 to 25% below PBEsol+U's in four oxides.", "By symmetry, the optical modes are 8Ag + 10Bg, seen in Raman spectra alone; and 7Au + 8Bu, seen in infrared spectra alone.", "Only a few kinds of bond are examined in naming a mode's motion, so it may also stretch others.", "The lines are at their harmonic, transverse frequencies. Stability away from Γ wasn't calculated. Intensities are areas, averaged over directions and for a mole of the formula as it's written. A relative one has the largest as 100, and is null where symmetry forbids the line. Brackets give the direction of the field that is absorbed. Only the main shares of the kinetic energy are given.", "Harmonic stretches of bonds to H lie several per cent above the real ones.", "The remaining notes are on the crystal's structure and ground state.", "r²SCAN+U+rVV10 can choose the wrong magnetic order, or give one to a crystal that really has none.", "A U can give moments to a compound with one d electron that really has none, as it does the metal SrVO₃, and VO₂, whose ions really pair."], "caution": "The crystal's structure or ground state is in some doubt; see the notes after the results.", "structure": {"cell": {"a": 10.465, "b": 3.845, "c": 6.004, "beta": 124.03}, "sites": [["V", "4e", 0, 0.0841, 0.25], ["O", "4e", 0, 0.5071, 0.25], ["O", "8f", 0.1484, 0.002, 0.1455], ["H", "8f", 0.2251, 0.1898, 0.7387]], "relaxed_in": "r²SCAN+U+rVV10 (U = 1 eV on V)", "starting_structure": "a calculated one from the Materials Project"}, "values": {"infrared_active_lines": 15, "strongest_line_cm-1": 3092, "its_intensity_km_per_mol": 4204, "total_intensity_km_per_mol": 9883, "highest_polar_longitudinal_frequency_cm-1": 3300, "lines": [{"frequency_cm-1": 116, "symmetry": "Bg", "relative_intensity": null, "raman_active": true, "kinetic_energy": "O 66%, V 31%"}, {"frequency_cm-1": 188, "symmetry": "Ag", "relative_intensity": null, "raman_active": true, "kinetic_energy": "V 77%, O 22%"}, {"frequency_cm-1": 247, "symmetry": "Ag", "relative_intensity": null, "raman_active": true, "kinetic_energy": "O 91%", "motion": "shifts OH groups"}, {"frequency_cm-1": 258, "symmetry": "Bg", "relative_intensity": null, "raman_active": true, "kinetic_energy": "O 89%"}, {"frequency_cm-1": 259, "symmetry": "Bu (⊥ b)", "relative_intensity": 3, "raman_active": false, "kinetic_energy": "O 88%"}, {"frequency_cm-1": 292, "symmetry": "Bu (⊥ b)", "relative_intensity": 2, "raman_active": false, "kinetic_energy": "O 85%"}, {"frequency_cm-1": 302, "symmetry": "Bg", "relative_intensity": null, "raman_active": true, "kinetic_energy": "V 51%, O 48%"}, {"frequency_cm-1": 331, "symmetry": "Au (∥ b)", "relative_intensity": 1, "raman_active": false, "kinetic_energy": "O 65%, V 26%", "motion": "shifts OH groups"}, {"frequency_cm-1": 341, "symmetry": "Bg", "relative_intensity": null, "raman_active": true, "kinetic_energy": "O 51%, V 47%"}, {"frequency_cm-1": 365, "symmetry": "Bu (⊥ b)", "relative_intensity": 9, "raman_active": false, "kinetic_energy": "O 89%", "motion": "shifts OH groups"}, {"frequency_cm-1": 417, "symmetry": "Bg", "relative_intensity": null, "raman_active": true, "kinetic_energy": "O 77%, V 20%", "motion": "shifts OH groups"}, {"frequency_cm-1": 433, "symmetry": "Bg", "relative_intensity": null, "raman_active": true, "kinetic_energy": "O 84%", "motion": "shifts OH groups"}, {"frequency_cm-1": 438, "symmetry": "Ag", "relative_intensity": null, "raman_active": true, "kinetic_energy": "O 97%", "motion": "shifts OH groups"}, {"frequency_cm-1": 449, "symmetry": "Bu (⊥ b)", "relative_intensity": 13, "raman_active": false, "kinetic_energy": "O 59%, V 35%", "motion": "shifts OH groups"}, {"frequency_cm-1": 465, "symmetry": "Au (∥ b)", "relative_intensity": 2, "raman_active": false, "kinetic_energy": "O 95%", "motion": "shifts OH groups"}, {"frequency_cm-1": 531, "symmetry": "Au (∥ b)", "relative_intensity": 0, "raman_active": false, "kinetic_energy": "O 94%", "motion": "shifts OH groups"}, {"frequency_cm-1": 543, "symmetry": "Bg", "relative_intensity": null, "raman_active": true, "kinetic_energy": "O 68%, V 29%", "motion": "shifts OH groups"}, {"frequency_cm-1": 543, "symmetry": "Ag", "relative_intensity": null, "raman_active": true, "kinetic_energy": "O 95%", "motion": "shifts OH groups"}, {"frequency_cm-1": 564, "symmetry": "Bu (⊥ b)", "relative_intensity": 3, "raman_active": false, "kinetic_energy": "O 67%, V 29%", "motion": "shifts OH groups"}, {"frequency_cm-1": 791, "symmetry": "Au (∥ b)", "relative_intensity": 5, "raman_active": false, "kinetic_energy": "H 91%", "motion": "turns OH groups"}, {"frequency_cm-1": 794, "symmetry": "Ag", "relative_intensity": null, "raman_active": true, "kinetic_energy": "H 91%", "motion": "turns OH groups"}, {"frequency_cm-1": 851, "symmetry": "Au (∥ b)", "relative_intensity": 30, "raman_active": false, "kinetic_energy": "O 80%, V 20%", "motion": "stretches V–O"}, {"frequency_cm-1": 861, "symmetry": "Ag", "relative_intensity": null, "raman_active": true, "kinetic_energy": "O 78%, V 20%", "motion": "stretches V–O"}, {"frequency_cm-1": 1023, "symmetry": "Au (∥ b)", "relative_intensity": 0, "raman_active": false, "kinetic_energy": "H 97%", "motion": "turns OH groups"}, {"frequency_cm-1": 1048, "symmetry": "Ag", "relative_intensity": null, "raman_active": true, "kinetic_energy": "H 97%", "motion": "turns OH groups"}, {"frequency_cm-1": 1085, "symmetry": "Bu (⊥ b)", "relative_intensity": 6, "raman_active": false, "kinetic_energy": "H 91%", "motion": "turns OH groups"}, {"frequency_cm-1": 1149, "symmetry": "Bg", "relative_intensity": null, "raman_active": true, "kinetic_energy": "H 93%", "motion": "turns OH groups"}, {"frequency_cm-1": 1237, "symmetry": "Bu (⊥ b)", "relative_intensity": 5, "raman_active": false, "kinetic_energy": "H 97%", "motion": "turns OH groups"}, {"frequency_cm-1": 1242, "symmetry": "Bg", "relative_intensity": null, "raman_active": true, "kinetic_energy": "H 96%", "motion": "turns OH groups"}, {"frequency_cm-1": 2928, "symmetry": "Ag", "relative_intensity": null, "raman_active": true, "kinetic_energy": "H 93%", "motion": "stretches O–H"}, {"frequency_cm-1": 2928, "symmetry": "Au (∥ b)", "relative_intensity": 55, "raman_active": false, "kinetic_energy": "H 93%", "motion": "stretches O–H"}, {"frequency_cm-1": 3092, "symmetry": "Bu (⊥ b)", "relative_intensity": 100, "raman_active": false, "kinetic_energy": "H 94%", "motion": "stretches O–H"}, {"frequency_cm-1": 3096, "symmetry": "Bg", "relative_intensity": null, "raman_active": true, "kinetic_energy": "H 94%", "motion": "stretches O–H"}]}, "ground_state": {"method": "r²SCAN+U+rVV10", "program": "dft", "energy_above_hull_meV_per_atom": 0, "magnetic_order": "ferromagnetic", "kind_of_order_is_decided_in_this_method": false}, "notes_on_the_results": {"notes": ["The Born charges, as means over directions and each element's atoms, are 3.92 for V, −1.82 for O and 0.78 for H. A line's dipole needn't follow from the mean Born charges, since their principal values run from 2.78 to 4.89 for V, from −3.89 to −0.72 for O and from 0.17 to 1.80 for H.", "The remaining notes are on the crystal's structure and ground state.", "The magnetic order is undecided, since the lowest states are too close to rank with confidence.", "The gap depends on the order: in r²SCAN+U+rVV10 and on the same k-points, another state, with opposed spins and no net moment, has a gap that is 0.28 eV wider."]}, "run_times": {"this_property": ["r²SCAN+U+rVV10 finite-difference Γ-point phonons with their ground state (12 atoms, 135 k-points, spin-polarised): 2.1 min on 16 vCPUs (AMD EPYC).", "r²SCAN+U+rVV10 single point with Berry-phase polarisation, 19 runs (12 atoms, 8×8×8 k-mesh, spin-polarised): 10 to 34 s each on 16 vCPUs, summing to 7.5 min.", "HSE06 single point (12 atoms, 45 k-points, spin-polarised): 64 s on 16 vCPUs (AMD EPYC).", "HSE06 DFPT permittivity and Born charges with their ground state (12 atoms, 45 k-points, further k-points of its own for the field's response, spin-polarised): 2.9 min on 16 vCPUs (AMD EPYC).", "Together these used 3.6 vCPU-hours."]}}